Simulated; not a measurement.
{"formula": "CsLaTeBr2", "space_group": "Cmcm", "property": "refractive index and optical absorption", "method": {"name": "r²SCAN with spin–orbit coupling, by independent particles, with the shift that would give HSE06's gap without the coupling, and without excitons, local fields or phonons", "program": "dft", "known_error": "In our tests it missed 15 measured gaps of compounds of Tl, Pb or Bi by 0.4 eV on average, mostly too low, and eight refractive indices were 4% too high."}, "notes": ["Each transition is smeared by 0.1 eV, which limits how well an onset is placed.", "r²SCAN misplaces the f levels of La, so the transitions from or to them are unreliable.", "The onsets share the error of HSE06's gap. In our tests on 150 semiconductors to which it gave 1 to 4 eV, HSE06 missed the measured gap by 0.3 eV on average, and was up to about 1 eV too narrow in ionic ones.", "The remaining notes are on the crystal's structure and ground state.", "The gap in r²SCAN+rVV10 is typically 20 to 30% too narrow, by our tests.", "With spin–orbit coupling a gap in r²SCAN+rVV10 is usually too narrow, so it needn't be nearer the real one than the gap without."], "caution": "Some of these results are doubtful; see the notes after them.", "structure": {"cell": {"a": 4.606, "b": 19.651, "c": 9.191}, "sites": [["Cs", "4c", 0, 0.291, 0.25], ["La", "4a", 0, 0, 0], ["Te", "4c", 0, 0.4939, 0.25], ["Br", "8f", 0, 0.1477, 0.014]], "relaxed_in": "r²SCAN+rVV10", "starting_structure": "a calculated one from the Alexandria database"}, "values": {"refractive_index_at_long_wavelengths": 2.1, "electronic_permittivity": 4.42, "refractive_index_at_589_nm": 2.17, "refractive_index_at_589_nm_by_polarisation": {"along a": 2.23, "along b": 2.03, "along c": 2.26}, "birefringence_at_long_wavelengths": 0.221, "birefringence_at_589_nm": 0.23, "abbe_number": null, "onset_of_direct_absorption_at_1_per_μm_eV": 1.62, "onset_above_band_gap_eV": 0.0, "onset_of_direct_absorption_at_10_per_μm_eV": 3.35, "direct_absorption_at_589_nm_per_μm": 3.2, "efficiency_of_an_ideal_solar_cell_0.5_μm_thick_by_direct_absorption_percent": 28.7}, "ground_state": {"method": "r²SCAN+rVV10", "program": "dft", "energy_above_hull_meV_per_atom": 87, "magnetic_order": "none"}, "notes_on_the_results": {"notes": ["Every transition is moved up by 0.28 eV, which without the coupling would make the least direct gap 1.83 eV, as in HSE06. The coupling narrows r²SCAN's least direct gap by 0.22 eV, to 1.33 eV, which the shift makes 1.62 eV. The band gap is taken as 1.62 eV too, since the change in r²SCAN's would leave the one in HSE06 at 1.65 eV, above that direct gap.", "Some polarisation reaches 1 per μm at 1.62 eV, and at 3.40 eV all of them do, a spread of 1.78 eV. By axis, it is first reached at 1.62 eV along a, 3.40 eV along b and 1.62 eV along c.", "Up to 9 eV, the mean ε₂, smoothed by 0.1 eV, has peaks of 0.78 at 1.9 eV, 4.4 at 3.6 eV, 4.6 at 5.9 eV and 4.0 at 7.8 eV.", "Light of 589 nm lies above the direct gap, so the index there is the real part of a complex one, which we haven't tested and which can change fast with the wavelength. The mean index rises by 0.0044 from 656 to 486 nm, for an Abbe number of 268.2, which doesn't count, since the crystal absorbs at or near those wavelengths.", "Sunlight (AM1.5G) offers 25.0 mA/cm² above the band gap of 1.62 eV, of which a film 500 nm thick on a mirror, with no reflection at its front, absorbs 23.7. With only the radiative loss of a perfect absorber with that gap, a film's efficiency would be 28.7%.", "Without the coupling, by the same functional and shift, absorption would reach 1 per μm at 1.83 eV, which is 0.04 eV above its band gap of 1.79 eV; the spread between polarisations would be 1.68 eV; at 589 nm the absorption would be 4.6 per μm and the index 2.23; a film's efficiency would be 24.8%."]}, "run_times": {"this_property": ["r²SCAN single point, 2 runs (10 atoms): 7 s (24 k-points) and 24 s (108 k-points) on 4 vCPUs (Intel Xeon).", "r²SCAN single point with band energies, 3 runs (10 atoms, 24 k-points): from 13 s (bands at 18 k-points) to 23 s (bands at 49 k-points) on 4 vCPUs (Intel Xeon), summing to 49 s.", "HSE06 single point with band energies (10 atoms, 48 k-points, bands at 1 k-point): 22 s on 32 vCPUs (Intel Xeon).", "r²SCAN+SOC single point with band energies (10 atoms, 24 k-points, with a search for the band edges over many further k-points): 22 s on 16 vCPUs (Intel Xeon).", "r²SCAN+SOC single point with independent-particle optics (10 atoms, 80 k-points, 2,160-point k-mesh for the optics, 288 bands): 7.4 min on 16 vCPUs (AMD EPYC).", "r²SCAN single point with independent-particle optics (10 atoms, 80 k-points, 2,160-point k-mesh for the optics, 144 bands): 2.0 min on 16 vCPUs (Intel Xeon).", "r²SCAN single point with independent-particle optics (10 atoms, 48 k-points, 144 bands, k·p interpolation between the k-points): 89 s on 4 vCPUs (Intel Xeon).", "Together these used 3.0 vCPU-hours."]}}